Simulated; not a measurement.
{"formula": "CeIr2B2C", "space_group": "I4/mmm", "property": "electric field gradients and quadrupole couplings", "method": {"name": "r²SCAN", "program": "dft", "known_error": "These runs use the DFT code's usual PAW data, as the ground state did."}, "notes": ["The gradients are for atoms at rest. Vzz is the tensor's principal value of largest size. A coupling is the size of eQVzz/h, for the isotope's tabulated quadrupole moment Q (Stone, IAEA, INDC(NDS)-0833, 2021).", "Spin–orbit coupling is left out, which can move the gradients at and beside Ce and Ir. In our tests it moved some heavy elements' by next to nothing, and Bi's in Bi₂Se₃ by over half.", "The gradients are those of the magnetic state, whose order, uneven filling of the orbitals or slight distortion can give a site a gradient or an asymmetry that the structure's symmetry forbids. Where it makes a site's atoms differ, the largest is given. An NQR line leaves out the hyperfine field of that order, which would split it.", "The remaining notes are on the crystal's structure and ground state.", "r²SCAN leaves the 4f electron of trivalent Ce at the Fermi level, which can make an insulator a metal. A partly filled 4f shell has several states in r²SCAN, and a calculation can end in one that is up to 0.1 eV per atom above the lowest."], "caution": "Some of these results are doubtful; see the notes after them.", "structure": {"cell": {"a": 3.843, "c": 10.332}, "sites": [["Ce", "2a", 0, 0, 0], ["Ir", "4d", 0, 0.5, 0.25], ["B", "4e", 0, 0, 0.3532], ["C", "2b", 0, 0, 0.5]], "relaxed_in": "r²SCAN", "starting_structure": "a measured one from the Crystallography Open Database"}, "values": {"sites": {"Ce": {"Vzz_1e21_V_per_m2": null}, "Ir": {"Vzz_1e21_V_per_m2": 47.5, "asymmetry": 0.01, "Vzz_axis": "along c", "isotope": "191Ir", "quadrupole_coupling_size_MHz": 938, "highest_NQR_line_MHz": 469}, "B": {"Vzz_1e21_V_per_m2": -1.16, "asymmetry": 0.0, "isotope": "11B", "quadrupole_coupling_size_MHz": 1.14, "highest_NQR_line_MHz": 0.568}, "C": {"Vzz_1e21_V_per_m2": -2.57, "asymmetry": 0.03}}}, "ground_state": {"method": "r²SCAN", "program": "dft", "energy_above_hull_meV_per_atom": 4, "magnetic_order": "antiferromagnetic"}, "notes_on_the_results": {"notes": ["In 10²¹ V/m², Vzz comes out as +3.32 (asymmetry 0.78) at Ce. That isn't given as a value, since the f shell may be partly filled, and this calculation can't be relied on for which of its orbitals are filled.", "By Löwdin's projections in the DFT code, Ir's d orbitals hold 7.88 electrons, and dxy + dx²−y² − (dxz + dyz)/2 − dz² is −0.23, with z along the axis of Vzz. These counts move charge from anions to cations, so they compare only between sites with like neighbours, and to about 0.03 electron. A positive imbalance makes Vzz more positive, but uneven p orbitals, which aren't counted, often outweigh it.", "The gradient at Ir is less sure than the known error says.", "At B and C, a coarser mesh of k-points may change the gradient by up to a quarter, or by 0.04 × 10²¹ V/m² where it is small.", "The remaining notes are on the crystal's structure and ground state.", "DFT often gives a metal weak moments that the real one lacks, so this one's may not be real."]}, "run_times": {"this_property": ["r²SCAN single point with electric field gradients (12 atoms, 1,400 k-points, spin-polarised): 73 s on 16 vCPUs (Intel Xeon).", "r²SCAN single point with electric field gradients on a coarser k-mesh as a check (12 atoms, 640 k-points, spin-polarised): 5.3 min on 4 vCPUs (Intel Xeon).", "r²SCAN single point (12 atoms, 600 k-points, spin-polarised): 46 s on 16 vCPUs (AMD EPYC).", "Together these used 53 vCPU-minutes."]}}